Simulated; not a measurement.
{"formula": "PtVTe4", "space_group": "P2/m", "property": "plasma frequency and Fermi velocity", "method": {"name": "r²SCAN+rVV10", "program": "The DFT code and BoltzTraP2 26.3.1", "known_error": "In our tests on 28 metals, its plasma frequencies missed the measured ones by 13% in the median and were mostly too high, most of all in the magnets Fe and FeSn, at 1.7 and 2.6 times the measured."}, "notes": ["BoltzTraP2 interpolated the bands from 1388 irreducible k-points. The sums over the Fermi surface are at 300 K, without spin–orbit coupling. The plasma frequency is Drude's, unscreened. All electrons are taken to have one mean free path λ, which isn't calculated. Correlations that make electrons heavier are left out.", "These are the figures of the magnetic order that is given, and can change much with that order.", "The remaining notes are on the crystal's structure and ground state.", "r²SCAN+rVV10 can give a metal moments that are too large, or that the real one lacks, and can choose the wrong order."], "structure": {"cell": {"a": 5.763, "b": 3.868, "c": 6.973, "beta": 90.75}, "sites": [["Pt", "1a", 0, 0, 0], ["V", "1f", 0, 0.5, 0.5], ["Te", "2m", 0.2628, 0, 0.3272], ["Te", "2n", 0.249, 0.5, 0.8355]], "relaxed_in": "r²SCAN+rVV10", "starting_structure": "a calculated one from the Alexandria database"}, "values": {"plasma_frequency_eV": 2.75, "rms_fermi_velocity_1e5_m_per_s": 4.43, "resistivity_times_mean_free_path_1e-16_ohm_m2": 31.1, "lowest_plasma_frequency_eV": 1.87, "highest_plasma_frequency_eV": 3.18, "resistivity_times_mean_free_path_along_best_axis_1e-16_ohm_m2": 23.2, "resistivity_times_mean_free_path_along_worst_axis_1e-16_ohm_m2": 64.5}, "ground_state": {"method": "r²SCAN+rVV10", "program": "dft", "energy_above_hull_meV_per_atom": 84, "magnetic_order": "antiferromagnetic"}, "notes_on_the_results": {"notes": ["The plasma frequency is 3.18 eV along b, 3.01 at 14° from the normal to the ab plane and 1.87 at 14° from a, with a root mean square of 2.75. On their own k-mesh, these sums have 0.38 states per eV and atom at the Fermi level.", "The resistivity times λ is 23.2 × 10⁻¹⁶ Ω m² along b, 26.4 at 10° from the normal to the ab plane and 64.5 at 10° from a, with a harmonic mean of 31.1."]}, "run_times": {"this_property": ["r²SCAN+rVV10 single point with band energies, 9 runs (12 atoms, 294 k-points, spin-polarised): from 42 s (bands at 72 k-points) to 91 s (bands at 320 k-points) on 16 vCPUs (AMD EPYC), summing to 10 min.", "BoltzTraP2, band interpolation and Boltzmann transport, 4 runs (12 atoms, 16 bands): from 3 s (72 irreducible k-points) to 10 s (1,388 irreducible k-points) on 4 vCPUs (AMD EPYC), summing to 22 s.", "Together these used 2.7 vCPU-hours."]}}